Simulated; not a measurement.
{"formula": "Ca3Ga8Al3", "space_group": "Immm", "property": "Bader charges", "method": {"name": "r²SCAN, with Bader's analysis of the density", "program": "our DFT code", "known_error": "In our tests on over 100 crystals, our DFT code's and VASP's mean charges of an element differed by 0.01 e in the median, and by about 0.3 e at most, in perchlorates, where our DFT code's match a calculation with all the electrons."}, "notes": ["Sites are numbered by element in the order of the structure's list, and are given only where an element's atoms differ by 0.05 e or more.", "A Bader charge is not an oxidation state: in a salt it's usually smaller, and in an alloy it also counts how the atoms share the space.", "Our own script averages the atoms' charges, and gives any maximum of the density on a bond between two like atoms of a non-metal or metalloid to those atoms.", "Electrons between the atoms, as in an electride, count as an atom's unless the density has a maximum there."], "values": {"mean_charges_e": {"Ca": 1.33, "Ga": -0.67, "Al": 0.45}, "charges_of_unlike_sites_e": {"Ga1": -0.64, "Ga2": -0.7, "Al1": 0.33, "Al2": 0.5}, "mean_basin_volumes_Å3": {"Ca": 13.9, "Ga": 22.4, "Al": 16.6}}, "structure": {"cell": {"a": 4.253, "b": 9.823, "c": 12.948}, "sites": [["Ca", "2a", 0, 0, 0], ["Ca", "4i", 0, 0, 0.3072], ["Ga", "8l", 0, 0.2812, 0.143], ["Ga", "8l", 0, 0.3708, 0.3399], ["Al", "2d", 0.5, 0, 0.5], ["Al", "4h", 0, 0.206, 0.5]], "relaxed_in": "r²SCAN", "starting_structure": "a calculated one from the Alexandria database"}, "ground_state": {"method": "r²SCAN", "program": "our DFT code", "energy_above_hull_meV_per_atom": 47, "magnetic_order": "none"}, "run_times": {"this_property": ["Our DFT code, r²SCAN single point with Bader charges (14 atoms, 324 k-points): 14 s on 16 vCPUs (AMD EPYC)."]}}